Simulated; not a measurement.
{"formula": "Sc2BiP", "space_group": "R-3m", "property": "plasma frequency and Fermi velocity", "method": {"name": "r²SCAN", "program": "The DFT code and BoltzTraP2 26.3.1", "known_error": "In our tests on 28 metals, its plasma frequencies missed the measured ones by 13% in the median and were mostly too high, most of all in the magnets Fe and FeSn, at 1.7 and 2.6 times the measured."}, "notes": ["BoltzTraP2 interpolated the bands from 663 irreducible k-points. The sums over the Fermi surface are at 300 K, without spin–orbit coupling. The plasma frequency is Drude's, unscreened. All electrons are taken to have one mean free path λ, which isn't calculated. Correlations that make electrons heavier are left out."], "structure": {"cell": {"a": 3.93, "c": 20.255}, "sites": [["Sc", "6c", 0, 0, 0.2375], ["Bi", "3a", 0, 0, 0], ["P", "3b", 0, 0, 0.5]], "relaxed_in": "r²SCAN", "starting_structure": "a calculated one from the Alexandria database"}, "values": {"plasma_frequency_eV": 3.11, "rms_fermi_velocity_1e5_m_per_s": 5.55, "resistivity_times_mean_free_path_1e-16_ohm_m2": 28.9, "lowest_plasma_frequency_eV": 2.33, "highest_plasma_frequency_eV": 3.43, "resistivity_times_mean_free_path_along_best_axis_1e-16_ohm_m2": 24.7, "resistivity_times_mean_free_path_along_worst_axis_1e-16_ohm_m2": 44.2}, "ground_state": {"method": "r²SCAN", "program": "dft", "energy_above_hull_meV_per_atom": 46, "magnetic_order": "none"}, "notes_on_the_results": {"notes": ["The plasma frequency is 3.43 eV in the ab plane and 2.33 along c, with a root mean square of 3.11. On their own k-mesh, these sums have 0.27 states per eV and atom at the Fermi level.", "The resistivity times λ is 24.7 × 10⁻¹⁶ Ω m² in the ab plane and 44.2 along c, with a harmonic mean of 28.9."]}, "run_times": {"this_property": ["r²SCAN single point with band energies, 4 runs (4 atoms, 500 k-points): from 12 s (bands at 98 k-points) to 14 s (bands at 320 k-points) on 4 vCPUs, summing to 52 s.", "r²SCAN single point with band energies (4 atoms, 500 k-points, bands at 663 k-points): 5 s on 16 vCPUs (AMD EPYC).", "BoltzTraP2, band interpolation and Boltzmann transport, 3 runs (4 atoms, 4 bands): from 4 s (98 irreducible k-points) to 6 s (663 irreducible k-points) on 4 vCPUs (Intel Xeon), summing to 14 s.", "Together these used 5.7 vCPU-minutes."]}}